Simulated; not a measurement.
{"formula": "CaB2C2", "space_group": "P4/mbm", "property": "plasma frequency and Fermi velocity", "method": {"name": "r²SCAN", "program": "The DFT code and BoltzTraP2 26.3.1", "known_error": "In our tests on 28 metals, its plasma frequencies missed the measured ones by 13% in the median and were mostly too high, most of all in the magnets Fe and FeSn, at 1.7 and 2.6 times the measured."}, "notes": ["BoltzTraP2 interpolated the bands from 195 irreducible k-points. The sums over the Fermi surface are at 300 K, without spin–orbit coupling. The plasma frequency is Drude's, unscreened. All electrons are taken to have one mean free path λ, which isn't calculated. Correlations that make electrons heavier are left out."], "caution": "The crystal's structure or ground state is in some doubt; see the notes after the results.", "values": {"plasma_frequency_eV": 2.31, "rms_fermi_velocity_1e5_m_per_s": 4.51, "resistivity_times_mean_free_path_1e-16_ohm_m2": 42.2, "lowest_plasma_frequency_eV": 2.3, "highest_plasma_frequency_eV": 2.33, "resistivity_times_mean_free_path_along_best_axis_1e-16_ohm_m2": 35.9, "resistivity_times_mean_free_path_along_worst_axis_1e-16_ohm_m2": 46.2}, "structure": {"cell": {"a": 5.341, "c": 3.738}, "sites": [["Ca", "2a", 0, 0, 0], ["B", "4h", 0.139, 0.639, 0.5], ["C", "4h", 0.3404, 0.8404, 0.5]], "relaxed_in": "r²SCAN", "starting_structure": "a calculated one from the Alexandria database"}, "ground_state": {"method": "r²SCAN", "program": "dft", "energy_above_hull_meV_per_atom": 22, "magnetic_order": "none"}, "notes_on_the_results": {"notes": ["The plasma frequency is 2.30 eV in the ab plane and 2.33 along c, with a root mean square of 2.31. On their own k-mesh, these sums have 0.11 states per eV and atom at the Fermi level.", "The resistivity times λ is 46.2 × 10⁻¹⁶ Ω m² in the ab plane and 35.9 along c, with a harmonic mean of 42.2.", "The remaining notes are on the crystal's structure and ground state.", "The crystal lies 22 meV per atom above another structure of this formula, one from the Materials Project in space group I4/mcm."]}, "run_times": {"this_property": ["r²SCAN single point with band energies (10 atoms, 432 k-points, bands at 80 k-points): 6 s on 4 vCPUs (AMD EPYC).", "r²SCAN single point with band energies, 2 runs (10 atoms, 432 k-points): 7 s (bands at 195 k-points) and 8 s (bands at 320 k-points) on 16 vCPUs (AMD EPYC).", "BoltzTraP2, band interpolation and Boltzmann transport, 2 runs (10 atoms, 3 bands): 4 s (80 irreducible k-points) and 4 s (195 irreducible k-points) on 4 vCPUs (AMD EPYC).", "Together these used 4.9 vCPU-minutes."]}}